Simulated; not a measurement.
{"formula": "Zr5RhCu4", "space_group": "P4/mmm", "property": "orbital make-up of the electronic states", "method": {"name": "r²SCAN, with Löwdin's projections of the states", "program": "our DFT code", "known_error": "In our tests on 61 crystals, our DFT code and VASP agreed within 0.05 eV on a centre and 1 point on a share nine times in ten, but another choice of orbitals often changes a share by 10 to 60% of itself, and typically moves a centre by 0.1 eV, or by 0.3 for an early metal's d and 0.7 for a metal's p."}, "notes": ["Our DFT code projects the states on free atoms' orbitals, made orthogonal by Löwdin's method, and our own script averages over energy, so counts and shares are approximate.", "A shell's centre is the mean energy of the middle 80% of its filled states, over all its element's atoms, and its marks are the means around their 10% and 90% points. Its count includes its share of the bonds, so a formally empty shell has one too.", "Energies are from the Fermi level, and states are counted down to −12 eV, or −17 for Zr 4d. A shell may have gaps between its marks, so its centre is a mean and needn't be a level. Weight in a distant band can pull a mark far out, and the centre too.", "Densities of states are of both spins, and are converged to about 5%, except beside narrow peaks and in dips. Those at the Fermi level are averaged over about 0.1 eV, so beside a steep edge they take in its tail.", "The rest of the states lies in shells that aren't named, such as most elements' outer s, or in no orbital, as between the atoms. Most metals' empty p shells aren't projected on, so their neighbours' counts and shares take in part of that weight.", "The remaining notes are on the crystal's structure and ground state.", "r²SCAN can give a metal moments that are too large, or that the real one lacks, and can choose the wrong order."], "caution": "The crystal's structure or ground state is in some doubt; see the notes after the results.", "values": {"filled_shells": {"Zr 4d": {"electrons_per_atom": 3.2, "centre_eV": -2.18, "lower_mark_eV": -4.5, "upper_mark_eV": -0.3}, "Rh 4d": {"electrons_per_atom": 8.3, "centre_eV": -3.19, "lower_mark_eV": -4.4, "upper_mark_eV": -1.6}, "Cu 3d": {"electrons_per_atom": 9.6, "centre_eV": -3.36, "lower_mark_eV": -4.0, "upper_mark_eV": -2.5}}, "states_at_the_fermi_level_per_eV_per_atom": 0.67, "mean_states_per_eV_per_atom_in_ranges_from_the_fermi_level": {"−1.5 to 0 eV": 0.75, "−0.3 to 0 eV": 0.74, "0 to 0.3 eV": 0.73, "0 to 1.5 eV": 0.86}, "shares_at_the_fermi_level_percent": {"Zr 4d": 66, "Rh 4d": 8, "Cu 3d": 8, "the rest": 18}, "states_at_the_fermi_level_per_eV_per_atom_of_its_element": {"Zr 4d": 0.88, "Rh 4d": 0.56, "Cu 3d": 0.13}}, "structure": {"cell": {"a": 3.292, "c": 16.06}, "sites": [["Zr", "1a", 0, 0, 0], ["Zr", "2g", 0, 0, 0.2007], ["Zr", "2g", 0, 0, 0.3998], ["Rh", "1d", 0.5, 0.5, 0.5], ["Cu", "2h", 0.5, 0.5, 0.0991], ["Cu", "2h", 0.5, 0.5, 0.3015]], "relaxed_in": "r²SCAN", "starting_structure": "a calculated one from the Alexandria database"}, "ground_state": {"method": "r²SCAN", "program": "our DFT code", "energy_above_hull_meV_per_atom": 59, "magnetic_order": "antiferromagnetic", "kind_of_order_is_decided_in_this_method": false}, "notes_on_the_results": {"notes": ["Within 1.5 eV of the Fermi level the density of states, per eV and atom and averaged over about 0.1 eV, is highest (1.04) at +0.40 eV. Within 1.5 eV of the Fermi level it is lowest (0.45) at the lower end of that range.", "The remaining notes are on the crystal's structure and ground state.", "The magnetic order is undecided, since the lowest states are too close to rank with confidence."]}, "run_times": {"this_property": ["Our DFT code, r²SCAN single point with density of states (20 atoms, 363 k-points, 1,200-point k-mesh for the density of states, spin-polarised): 99 s on 16 vCPUs (AMD EPYC)."]}}